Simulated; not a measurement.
{"formula": "Ag4P2S7", "space_group": "C2/c", "property": "point defect", "of": {"defect": "interstitial H"}, "method": {"name": "r²SCAN supercell at one k-point, searched from several starting structures in PBEsol, corrected for its size, and set against HSE06's band edges", "program": "VASP 6.6.1, with our DFT code for the band edges and the permittivity, and pydefect 0.10.1 for the correction"}, "notes": ["Charges from +1 to −3 were calculated, in a supercell of 78 atoms whose images lie 10.9 Å apart. There, at one mean-value k-point, away from Γ, VASP relaxed 18 defect structures with PBEsol, and then, with r²SCAN, the best at each charge that the defect held. A relaxation stops, often at its first step in the second functional, once it is predicted to gain under 4 meV more in the first or 8 meV in the second, and that gain is counted. One that runs out of steps may have up to 50 meV left. The size correction (after Kumagai and Oba) uses a static permittivity of 8.6 to 11.7 by axis.", "Only its likeliest places were calculated, so a lower one may have been missed. Only the nearest neighbours are listed, so longer bonds may be left out.", "The remaining notes are on the crystal's structure and ground state.", "r²SCAN puts Cu's and Ag's filled d levels too high, so such a compound's gap is typically 0.6 to 1.1 eV too narrow, and can close."], "caution": "Some of these results are doubtful; see the notes after them.", "values": {"stable_charges": null, "transition_levels": null, "formation_energy_with_fermi_level_at_valence_band_top_eV": null, "formation_energy_with_fermi_level_in_mid_gap_eV": null}, "structure": {"cell": {"a": 10.881, "b": 6.547, "c": 16.333, "beta": 106.73}, "sites": [["Ag", "8f", 0.0394, 0.2153, 0.0538], ["Ag", "8f", 0.2421, 0.2084, 0.662], ["P", "8f", 0.1088, 0.1779, 0.8567], ["S", "4e", 0, -0.0024, 0.25], ["S", "8f", 0.0047, 0.3654, 0.5993], ["S", "8f", 0.1731, 0.064, 0.4359], ["S", "8f", 0.2439, 0.1786, 0.1766]], "relaxed_in": "r²SCAN", "starting_structure": "a measured one from the Crystallography Open Database"}, "ground_state": {"method": "r²SCAN", "program": "our DFT code", "energy_above_hull_meV_per_atom": 0, "magnetic_order": "none"}, "notes_on_the_results": {"notes": ["The band edges are HSE06's, by our DFT code, 2.9 eV apart. Aligned by the mean electrostatic potential, HSE06's valence-band top lies 0.48 eV below r²SCAN's, and its conduction-band bottom 0.23 eV above r²SCAN's, whose gap is 2.19 eV with the supercell's settings. Unless it is said below, a deep level stays put while those edges move, so its depth changes by that edge's shift.", "The defect's levels aren't settled, since at a charge of −3 the whole cell rearranged. Started from the same rearrangement, the perfect supercell gains nothing that matters in PBEsol, so the rearrangement is the defect's own, and reaches too far for this cell.", "The study goes on without counting those runs of the defect, so none of the numbers below is settled. As the Fermi level rises through the gap, the defect's charge goes from +1 to −1, then −2, then −3. (+1/−1) lies 1.17 eV above the valence-band top and 1.73 eV below the conduction-band bottom. It takes more than one electron at once (negative U), and there the charge 0 lies 0.42 eV higher with its hole self-trapped (and its self-interaction taken out). (−1/−2) lies 2.52 eV above the valence-band top and 0.38 eV below the conduction-band bottom. (−2/−3) lies 2.71 eV above the valence-band top and 0.19 eV below the conduction-band bottom. A missing state could only deepen the donor level.", "At a charge of +1, it has 1 S at 1.38 Å. At a charge of −1, it has 1 P at 1.40 Å, and one P atom has moved 1.0 Å towards it. At a charge of −2, with one unpaired electron and 55% of the atoms' spin on one P and one S, it has 1 P at 1.40 Å, and one P atom has moved 1.0 Å towards it. At a charge of −3, it has 1 P at 1.40 Å, and one P atom has moved 1.1 Å towards it.", "Formation energy, not settled: 1.10 eV with the Fermi level in mid-gap (0.20 eV at the valence-band top and −0.93 eV at the conduction-band bottom), under the conditions of growth that favour the defect most, with a chemical potential, counted from the element at 0 K, of −0.71 eV for H, in equilibrium with H₂ gas at 1000 K and 1 bar. Steam and other gaseous compounds are counted only as solids at 0 K, so in a crystal that hydrogen reduces easily the true energy is higher. Where the energy is below zero, the defect would form until it had moved the Fermi level. From H₂ gas at 1000 K and 1 bar, whatever else that would form, H⁺ costs 0.20 eV with the Fermi level at the valence-band top.", "At a charge of 0 the defect can capture an electron from the conduction-band bottom, which frees 2.15 eV. Its luminescence isn't settled, since its levels aren't, so these numbers are only for information. The atoms then move, by 6.3 amu^½ Å in mass-weighted distance, and give 0.39 eV to phonons, so the emission peaks at 1.75 eV. Of that relaxation, 0.12 eV is the correction for the cell's size, mostly for the ions' polarisation beyond it. The motion and its forces are only those within the cell. By the forces that set off that motion, the phonons' mean energy is 40 meV, and so the Huang–Rhys factor is 9.9. That makes the band 0.29 eV wide at half its height in the cold, and 0.37 eV at 300 K. The two states' parabolas cross 1.9 eV up, which is the classical barrier to capture without light. Any error in HSE06's gap passes into these energies. This capture is at the level (0/−1), 0.76 eV above the valence-band top and 2.15 eV below the conduction-band bottom. That isn't among the levels above, since the state at a charge of 0 misses being stable by 0.42 eV where it comes nearest. In that state the hole traps itself. 29% of its orbital is on one S, with 26% on one Ag and 23% on another S nearby. The first S's bond to P, of 1.98 Å, lengthens by 0.06 Å. Of the atoms that hold it, one Ag and one S close from 3.26 to 2.59 Å.", "At a charge of −3 at least one starting structure didn't settle, or rearranged the whole cell, and is left out. That near the conduction-band bottom, and at so high a charge, (−2/−3) may not lie in the gap at all, given the error of the correction for the cell's size.", "These further numbers aren't settled. Another state at a charge of −3 isn't counted, since the whole cell rearranged. If it is counted, then by r²SCAN's own states, at +1, 0, −1, −2 and −3, without the trapped one, (−1/−3) lies 0.45 eV below the conduction-band bottom."], "on_the_method": {"known_error": "This sort of defect wasn't checked systematically, but donors' levels deeper than 0.1 eV were 0.4 eV from measured ones on average, and anion vacancies' 0.6 eV; formation energies were 0.5 eV off for Schottky and Frenkel pairs, nearly all in halides, and a like calculation of neutral oxygen vacancies was 0.8 eV off."}}, "run_times": {"this_property": ["Our DFT code, r²SCAN single point (26 atoms, 15 k-points): 15 s on 4 vCPUs (AMD EPYC).", "Our DFT code, HSE06 single point with band energies (26 atoms, 15 k-points, bands at 2 k-points): 4.5 min on 16 vCPUs (AMD EPYC).", "Our DFT code, r²SCAN single point with band energies (26 atoms, 36 k-points, bands at 4 k-points): 11 s on 16 vCPUs (AMD EPYC).", "Our DFT code, r²SCAN DFPT Γ-point phonons, permittivity and Born charges with their ground state (26 atoms, 32 k-points, further k-points of its own for the field's response): 2.5 min on 16 vCPUs (AMD EPYC).", "pydefect, finite-size charge corrections, 30 runs: 2 to 5 s each on 4 vCPUs, summing to 77 s.", "Its runs, timed or not, include those on the perfect crystal, and any on an element, but not those behind its hull of competing phases."]}}